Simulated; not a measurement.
{"formula": "CaHgSn", "space_group": "P6_3/mmc", "property": "optical response and colour of a metal", "method": {"name": "r²SCAN", "program": "dft", "known_error": "In our tests on 21 metals, its reflectance near 633 nm missed the measured one by 4 percentage points in the median, but by 19 to 28 in copper, TiN and AuAl₂, and in an earlier test by 38 in VN."}, "notes": ["The spectrum is that of independent particles, without local fields or spin–orbit coupling. The free electrons' damping isn't calculated, but taken as 0.1 eV. The transitions between bands are smeared by 0.1 eV, and their lifetimes, which would smooth peaks and dips, are left out.", "A reflectance is a flat surface's at normal incidence, and the colour is that of its mirror reflection in daylight. They and ε are means over polarisations. The film is free-standing and has that mean ε, and the sunlight is AM1.5G. The sphere is far smaller than the wavelength, and a value for a range is a mean over photon energy. The dip is the lowest clear local minimum from 390 to 750 nm, and its place is only rough.", "The lowest plasmon is taken as the first energy at which ε₁ rises through zero with an ε₂ under 2, or under 5 if that zero is sharp. The strongest peak of energy loss can lie far higher. Over 8 eV ε₁ often grazes zero, so the plasmon can be many eV wide, and another zero could have counted. Its energy hasn't been tested against measurement.", "The remaining notes are on the crystal's structure and ground state.", "A real form can lie above another if it is made at high pressure or temperature. DFT can also misrank two forms, as r²SCAN puts rutile above anatase, and hcp Co above bcc."], "values": {"unscreened_plasma_energy_of_free_electrons_eV": 2.38, "least_unscreened_plasma_energy_over_polarisations_eV": 1.46, "polarisation_of_plasmon_and_onset": "across c", "lowest_plasmon_eV": 11.12, "interband_onset_eV": null, "reflectance_percent": {"450 nm": 50, "550 nm": 66, "633 nm": 66, "650 nm": 65}, "permittivity_at_633_nm": {"ε1": -2.1, "ε2": 34}, "dip_in_reflectance": {"wavelength_nm": 420, "reflectance_percent": 46}, "interband_ε2": {"0.5 eV": 11, "0.75 eV": 12, "1 eV": 54, "1.25 eV": 42, "1.5 eV": 24, "2 eV": 32, "3 eV": 12, "5 eV": 5.2}, "plasmonic_quality_−ε1/ε2_at_633_nm": 0.06, "colour_CIELAB": {"L*": 84, "a*": -4, "b*": 12, "C*": 13}, "sunlight_absorbed_by_an_opaque_piece_percent": 40, "daylight_through_a_10_nm_film_percent": 18, "width_of_hyperbolic_range_eV": 0.0, "absorption_of_a_small_sphere_in_water_um2_per_um3": {"400 to 700 nm": 21, "700 to 1350 nm": 3.3}, "mean_interband_ε2_from_800_to_2500_nm": 30}, "structure": {"cell": {"a": 4.793, "c": 8.299}, "sites": [["Ca", "2a", 0, 0, 0], ["Hg", "2c", "1/3", "2/3", 0.25], ["Sn", "2d", "1/3", "2/3", 0.75]], "relaxed_in": "r²SCAN", "starting_structure": "a calculated one from the Materials Project"}, "ground_state": {"method": "r²SCAN", "program": "dft", "energy_above_hull_meV_per_atom": 75, "magnetic_order": "none"}, "notes_on_the_results": {"notes": ["The free electrons' plasma energy is 2.38 eV (2.7 across c and 1.5 along c). The plasmon is given for light polarised across c, where the crystal conducts best. That polarisation's ε₁ first rises through zero at 0.42 eV, but with an ε₂ of 24 that is too damped to count as a plasmon. The lowest zero that is sharp, or has little loss, is the plasmon at 11.12 eV.", "Up to 8 eV, the mean ε₂ of the transitions between bands has local peaks of 61 at 1.1 eV and 35 at 1.9 eV. For light polarised across c, the ε₂ of the transitions between bands is already over 1 at 0.3 eV, the lowest energy that is looked at, so no onset is given. A clear window, in which it stays under 1 just above the plasmon, is looked for only where the plasmon lies under 5 eV.", "At 633 nm, by axis, ε is 1.5 + 45i across c and −9.4 + 10i along c.", "The absorption of a small sphere of it in water has no strong, clear peak between 0.5 and 5 eV, but rises to 87 μm² per μm³ by 5 eV. The sphere's plasmon needs ε₁ near −3.5 and a small ε₂.", "From 3.52 eV to 5.60 eV, ε₁ is negative for one polarisation and positive for another, and that is the widest of several such stretches. But to count as hyperbolic it has to be larger in size than ε₂ in both, and no such range is 0.05 eV wide. Within that stretch it comes nearest at 4.32 eV, where ε is −6.8 + 6.7i across c and 2.6 + 4.2i along c.", "The remaining notes are on the crystal's structure and ground state.", "The crystal lies 75 meV per atom above another structure of this formula, one from the Materials Project in space group P6_3mc."]}, "run_times": {"this_property": ["r²SCAN single point with independent-particle optics (6 atoms, 486 k-points, 102 bands, k·p interpolation between the k-points): 77 s on 4 vCPUs (AMD EPYC)."]}}